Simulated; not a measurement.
{"formula": "YCd2", "space_group": "P6/mmm", "property": "electric field gradients and quadrupole couplings", "method": {"name": "r²SCAN", "program": "dft", "known_error": "In our tests on 74 crystals, none a known magnet or with a U, 83 quadrupole couplings lay typically 10% from the measured ones, but small ones can be far off, and in four salts with nearly degenerate d orbitals Fe's Mössbauer splittings were mostly 1.6 to 3 times too large."}, "notes": ["The gradients are for atoms at rest. Vzz is the tensor's principal value of largest size.", "The gradients are those of the magnetic state, whose order, uneven filling of the orbitals or slight distortion can give a site a gradient or an asymmetry that the structure's symmetry forbids. Where it makes a site's atoms differ, the largest is given."], "caution": "Some of these results are doubtful; see the notes after them.", "structure": {"cell": {"a": 4.896, "c": 3.514}, "sites": [["Y", "1a", 0, 0, 0], ["Cd", "2d", "1/3", "2/3", 0.5]], "relaxed_in": "r²SCAN", "starting_structure": "a measured one from the Crystallography Open Database"}, "values": {"sites": {"Y": {"Vzz_1e21_V_per_m2": -3.96, "asymmetry": 0.0}, "Cd": {"Vzz_1e21_V_per_m2": 13.5, "asymmetry": 0.0, "Vzz_axis": "along c"}}}, "ground_state": {"method": "r²SCAN", "program": "dft", "energy_above_hull_meV_per_atom": 0, "magnetic_order": "ferromagnetic", "kind_of_order_is_decided_in_this_method": false}, "notes_on_the_results": {"notes": ["At Y, a coarser mesh of k-points may change the gradient by up to a quarter, or by 0.04 × 10²¹ V/m² where it is small.", "The remaining notes are on the crystal's structure and ground state.", "The crystal's relaxation began in space group P-3m1 with 3 atoms in the primitive cell, and ended within 0.03 Å of the higher symmetry of space group P6/mmm.", "Learned potentials relaxed some other structures of this formula and put them higher, and DFT didn't calculate them, so one may still be lower.", "The magnetic order is undecided, since the lowest states are too close to rank with confidence. DFT often gives a metal weak moments that the real one lacks, so this one's may not be real."]}, "run_times": {"this_property": ["r²SCAN single point with electric field gradients (3 atoms, 16,928 k-points, spin-polarised): 53 s on 16 vCPUs (AMD EPYC).", "r²SCAN single point with electric field gradients (3 atoms, 6,647 k-points, spin-polarised): 67 s on 4 vCPUs (AMD EPYC).", "Together these used 19 vCPU-minutes."]}}